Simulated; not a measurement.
{"material": "amorphous As₂₀In₁₈Se₆₂", "nominal_atomic_percent": {"As": 20.0, "In": 18.0, "Se": 62.0}, "how_its_cells_were_made": "A learned potential (a NEP) cooled 6 melts of about 100 atoms (starting temperature 1200 K) at 0.7 to 2.1 K/ps, under 0.3 GPa, and another, PET-MAD, annealed them. VASP, in r²SCAN+rVV10 without spin, then relaxed each glass's atoms and volume at 0 K. The melts were cooled under a load, which was chosen to bring six trial glasses near their measured densities. So fast a quench leaves more disorder than a real glass has, and the composition may really crystallise or unmix.", "cells": 6, "density": {"method": "The volume that VASP's r²SCAN+rVV10 gave after the learned potential's quench.", "known_error": "It was about 4% under the measured density in 32 chalcogenide glasses and films.", "g_per_cm3": 4.9}, "thermal_conductivity": {"method": "Calculated by the harmonic theory of Allen and Feldman, in r²SCAN+rVV10 without spin, by our plane-wave PAW DFT code. That relaxed each cell's atoms again at its volume, to 0.003 eV/Å, and found its force constants by perturbation theory, at 300 eV and Γ. They were interpolated to 4×4×4 wavevectors, with the long-ranged forces of the Born charges. Those forces are left out in cells 3 and 6, where the filled and empty levels at that k-point, which may be a defect's, lie within 0.5 eV, and the levels there are smeared by 0.05 eV. A mode's diffusivity sums its couplings to the others by the heat flux, and we gave that sum's delta function a Gaussian's standard deviation of 0.38 to 0.41 meV, which is four spacings of the lower half of the modes. The modes have Bose–Einstein statistics, and the structure is frozen at every temperature. Anharmonicity, the long free paths of sound waves, any electrons' heat and a film's interfaces are left out.", "known_error": "It usually reads low, and it failed its check on changes. For about 35 chalcogenide glasses and films at room temperature, it gave a median of about 0.75 of the measured value, and 0.6 to 1.15 for eight in ten. Most bulk selenides read about 0.7, as did Ge₂Sb₂Te₅, the best-measured film, while one laboratory's films and two Te-rich glasses mostly read high. It followed the changes among bulk Ge–Ga–Se glasses, but among like tellurides it did worse than assuming none. Other temperatures are unchecked, and many such glasses soften or crystallise below 600 K.", "numerical_tests": "In tests on about ten chalcogenide cells, another k-point moved the value at 300 K by up to 4%, and the recommended 500 eV by about 1% at most. Leaving out the Born charges' forces lowered it by 2 to 6%. VASP's force constants, with our own sum, gave 7% more in one cell. Twice the atoms moved GeSe₂'s by −1 ± 3%.", "cautions": ["Some of these results are doubtful; see the notes after them."], "at_300_k_w_per_m_k": 0.174, "its_standard_error_over_the_cells": 0.007, "by_cell_at_300_k_w_per_m_k": {"1": 0.175, "2": 0.181, "3": 0.169, "4": 0.204, "5": 0.162, "6": 0.152}, "thermal_diffusivity_at_300_k_mm2_per_s": 0.125, "by_temperature_w_per_m_k": {"100 K": 0.155, "150 K": 0.166, "200 K": 0.17, "250 K": 0.173, "300 K": 0.174, "400 K": 0.175, "500 K": 0.176, "600 K": 0.176}, "notes_on_the_results": {"cautions": ["In cells 1 and 3, some interpolated modes away from Γ are imaginary, and are left out."]}}, "minimum_thermal_conductivity": {"method": "Cahill and Pohl's formula, for comparison, with the speeds of sound from Voigt's averages of VASP's r²SCAN+rVV10 elastic constants. For those a learned potential proposed how the ions follow a strain.", "known_error": "It reads high. For about 35 chalcogenides, the value at 300 K was a median 1.3 times the measured one, and 1.1 to 2.1 for eight in ten. Such cells' Young's moduli average about 14% under the measured ones, so the speeds are probably a little low.", "longitudinal_and_transverse_speeds_km_per_s": [2.44, 1.32], "at_300_k_w_per_m_k": 0.3, "at_high_temperature_w_per_m_k": 0.3}, "thermodynamics": {"method": "Our harmonic sums over the same r²SCAN+rVV10 modes of our DFT code, at constant volume.", "known_error": "They weren't checked against measurements. They leave out anharmonicity, expansion, the glass transition and the configurational entropy.", "heat_capacity_j_per_g_k": {"100 K": 0.214, "150 K": 0.251, "200 K": 0.268, "250 K": 0.277, "300 K": 0.282, "400 K": 0.288, "500 K": 0.29, "600 K": 0.291}, "vibrational_entropy_at_300_k_j_per_k_and_mole_of_atoms": 42.1, "zero_point_energy_mev_per_atom": 24.6}, "vibrations": {"method": "Our sums over the same harmonic r²SCAN+rVV10 modes and Allen–Feldman diffusivities of our DFT code, with the cells pooled. A participation ratio is 1 where all atoms share a mode's energy equally.", "known_error": "They weren't checked against measurements. In four cells of various glasses, VASP's wavenumbers agreed within about 5 cm⁻¹ (root mean square). So small a cell describes the lowest band poorly, and overstates a localised mode's participation ratio.", "columns": ["per cent of the modes", "their mean diffusivity in mm²/s", "per cent of the conductivity at 300 K", "their mean participation ratio at Γ", "per cent of the infrared intensity at Γ, by the Born charges of cells 1, 2, 4 and 5"], "by_wavenumber_per_cm": {"0 to 20": [2.2, 0.554, 10.0, 0.34, 0.7], "20 to 40": [8.1, 0.304, 20.4, 0.46, 2.5], "40 to 60": [11.1, 0.214, 19.8, 0.47, 3.8], "60 to 80": [10.7, 0.166, 14.7, 0.46, 4.6], "80 to 100": [9.5, 0.136, 10.6, 0.44, 4.7], "100 to 120": [8.4, 0.099, 6.8, 0.38, 4.9], "120 to 140": [6.4, 0.071, 3.7, 0.27, 7.5], "140 to 160": [6.2, 0.051, 2.6, 0.22, 10.7], "160 to 180": [7.1, 0.054, 3.1, 0.22, 14.9], "180 to 200": [6.5, 0.057, 2.9, 0.2, 13.7], "200 to 220": [5.6, 0.046, 2.0, 0.18, 12.1], "220 to 240": [6.7, 0.041, 2.1, 0.18, 9.3], "240 to 260": [6.5, 0.025, 1.2, 0.12, 5.8], "260 to 280": [3.9, 0.014, 0.4, 0.07, 3.6], "280 to 300": [0.9, 0.003, 0.0, 0.03, 1.1], "300 to 320": [0.1, 0.0, 0.0, 0.02, 0.0]}}, "dielectric_response": {"method": "Perturbation theory in r²SCAN+rVV10 by our DFT code, on one shifted k-point, with the ions' part from the harmonic modes at Γ. One soft mode can dominate that part in a cell, so these are medians over cells 1, 2, 4 and 5.", "known_error": "These weren't checked against measurements, and defect levels in a quenched cell's gap can inflate them. In 99 chalcogenide cells the electronic constant was a median 6% above that of a method in VASP, and the static one 9%. In cell 2, the program warned that the k-points may be too few for this response.", "electronic_dielectric_constant": 8.67, "static_dielectric_constant": 22.7, "mean_born_charges_e": {"As": 2.04, "In": 3.14, "Se": -1.57}}, "notes_on_the_results": {"remarks": ["3 of the 6 melts showed Bragg peaks at first, and ended amorphous only when cooled again, faster."]}, "run_times": ["r²SCAN+rVV10 relaxation, perturbation theory with a field and Allen–Feldman sums in our DFT code, 4 runs (100 atoms): 980 to 1,188 s each on 16 vCPUs (AMD EPYC).", "r²SCAN+rVV10 relaxation, perturbation theory and Allen–Feldman sums in our DFT code, 2 runs (100 atoms): 932 to 1,018 s each on 16 vCPUs (AMD EPYC)."]}